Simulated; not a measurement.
{"fragment": "PtOCp", "formula": "PtC5H5O", "abbreviations": {"Cp": "cyclopentadienyl, C5H5"}, "face": "Pt(111)", "about": "Part of a network of reactions for the thermal atomic layer deposition of Pt on itself. The slab was cut from the crystal at rev-vdW-DF2's lattice (a = 3.954 Å), and is 6.8 Å thick, with its lowest 50% of atoms held. In rev-vdW-DF2's tests of this slab with Cl, CO and an adatom, a finer k-mesh than the energies' moved an energy of adsorption by up to 0.02 eV (1.5%), a wider cell (where the site was the same) by 0.03 eV (1.7%), and more held layers by 0.04 eV (2.7%), where the percentages are of those energies' mean size.", "method": "Plane-wave PAW DFT. rev-vdW-DF2 made the structures and vibrations, from starts that learned potentials proposed, and r²SCAN+rVV10, optB88-vdW and RPBE are single points on those structures. optB88-vdW is close kin to rev-vdW-DF2, so their agreement shows little, and RPBE has no dispersion, so it binds large fragments too weakly. A star marks what is adsorbed. Each fragment is alone in its cell on a clean face, where a film that grows is crowded and rough. Energies are electronic, with no zero-point energy unless they say so. The slab is Pt76, with its lowest 38 atoms held, in a cell of 1.29 nm² by 25 Å, with a dipole correction. Its k-mesh is 2×2 shifted for structures and 3×3 shifted for energies, which are extrapolated from a Gaussian smearing of 0.2 eV. Each energy had a search for lower electronic states. rev-vdW-DF2's also tested for a magnet, and the other methods have spin only where it found one. Free molecules and solids were relaxed in rev-vdW-DF2 too, in cells and meshes of their own, and each method has one cutoff for them and the slab. Atoms count as bonded within 1.22 times the sum of their covalent radii plus 0.1 Å, and hollows of different stacking aren't told apart. Wavenumbers are with the slab held still, so by the reduced mass the stretch of a bond to one of its atoms is too low, by up to about half where that atom is much the lighter.", "search": "The learned potential PET-MAD relaxed 112 starts, which were made by docking it at random sites. It then tried 96 changes to the lowest. Another learned potential relaxed 144 more starts. DFT relaxed 5 of the proposed structures.", "known_errors": ["Against 9 binding energies of H, O and small molecules on Ru, Rh and Ir, derived from measurements, the mean absolute error was 0.33 eV (29% of the mean size) in rev-vdW-DF2, 0.49 (43%) in r²SCAN+rVV10, 0.33 (29%) in optB88-vdW and 0.29 (25%) in RPBE. In rev-vdW-DF2, all of them were too strong. RPBE's error is mostly that of NH₃ and two alkanes, which it binds too weakly or not at all. In rev-vdW-DF2, 7 differences between them of over 0.2 eV (0.61 on average) were 25% off, and 100% had the right sign. So rev-vdW-DF2 missed our pass mark (0.2 eV and 25%, with differences under 50% off and 85% right in sign). Trends between faces are barely tested. No measured case had a halogen, a precursor or a large ligand, or was on Mo or a compound.", "In all 26 whole reactions that were checked against tabulated enthalpies (of metal halides, carbonyls and RuO₄), all four methods put the way from the gaseous precursor to the film too far uphill, by a mean 1.6 to 1.9 eV a molecule (47% to 57% of the mean size). Their spread doesn't show this error, and how it's shared among the steps is unknown.", "A random 75 early fragments were searched again, about three times as hard and from another seed. In rev-vdW-DF2 that found a state over 0.1 eV lower (3% of a mean formation energy) in 6 of them, by at most 0.8 eV. The larger ones among them had had about 50 to 65 starts on PET-MAD, where later ones have 112."], "first_starts_that_became_something_else_on_PET-MAD": {"Pt(cyclo[CHCHCHCHCHO])*": 2, "Pt(Cp)* + O*": 1}, "formation_energy_eV": {"reaction": "Pt(solid) + 5 CH4(g) + H2O(g) → PtO(Cp)* + 8.5 H2(g)", "rev-vdW-DF2": 6.41, "r²SCAN+rVV10": 6.8, "optB88-vdW": 6.44, "RPBE": 8.66, "range": "2.25 eV, 32% of their mean size (0.39 eV without RPBE)", "signs": "agree"}, "in_rev-vdW-DF2": {"bonded": "Pt to 3 Pt; C to 1 Pt (×4); O to 1 Pt", "bonds_to_the_slab_Å": {"Pt1–Pt(s)": [2.56, 2.58, 2.76], "C2–Pt(s)": [2.1], "C4–Pt(s)": [2.15], "C8–Pt(s)": [2.21], "C10–Pt(s)": [2.21], "O12–Pt(s)": [2.0]}, "own_bonds_Å": {"C2–C4": 1.5, "Pt1–C6": 2.08, "C4–C6": 1.5, "C6–C8": 1.5, "C2–C10": 1.49, "C8–C10": 1.43, "Pt1–O12": 1.93}, "bader_charge_e": -0.25, "bader_charges_e": {"Pt1": 0.38, "C2": -0.04, "C4": -0.04, "C6": -0.08, "C8": -0.05, "C10": -0.06, "O12": -0.7}, "work_function_eV": {"clean": 5.95, "with_it": 4.99}, "d_band_centre_of_the_bonded_atoms_when_clean_eV": -2.18, "largest_move_of_a_slab_atom_Å": 0.29, "wavenumbers_cm-1": "84 97 130 151 170 207 238 324 390 394 418 514 584 612 745 758 829 842 884 902 914 930 954 970 1000 1043 1177 1219 1229 1309 1336 2859 2992 3055 3063 3097", "poses_and_their_eV_above_it_on_the_structures_mesh": [["Pt to 3 Pt; C to 1 Pt (×4); O to 1 Pt", 0.0], ["Pt to 3 Pt; C to 1 Pt (×3); O to 1 Pt", 0.09], ["Pt to 3 Pt; C to 1 Pt (×4); O to 2 Pt", 0.19], ["Pt to 3 Pt; C to 1 Pt (×2); O to 2 Pt", 0.37], ["Pt to 4 Pt; C to 1 Pt (×2); O to 1 Pt", 0.43]], "structure_Å": "Pt1 0.00 0.00 1.89; C2 -0.29 -4.18 2.09; H3 -0.76 -4.97 2.68; C4 -0.83 -2.78 2.26; H5 -1.80 -2.67 2.74; C6 0.29 -1.89 2.70; H7 0.26 -1.58 3.76; C8 1.54 -2.67 2.38; H9 2.52 -2.35 2.76; C10 1.18 -4.04 2.17; H11 1.84 -4.88 2.41; O12 0.60 1.83 2.02; Pt(s) -1.03 -1.99 0.27; Pt(s) -1.41 0.86 -0.10; Pt(s) 1.53 -0.36 -0.13; Pt(s) -0.63 -4.78 0.11; Pt(s) 1.72 -3.13 0.23; Pt(s) 1.00 2.45 0.16"}, "notes_on_the_results": {"doubts": ["It has a ring that lies on the slab, and holds its Pt by only one carbon, so it's well on the way to splitting."]}, "run_times": ["a search for a fragment's poses with the learned potential PET-MAD (88 atoms): 751 s on 16 vCPUs (AMD EPYC).", "relaxations with a learned potential, and not DFT (88 atoms): 17 s on one shared H100.", "rev-vdW-DF2 relaxation of a slab, 6 runs (76 to 88 atoms): 85 to 587 s each on 16 vCPUs (AMD EPYC, Intel Xeon).", "rev-vdW-DF2 single point on a slab, with a search for lower electronic states, 4 runs (76 to 88 atoms): 26 to 1,112 s each on 16 vCPUs (AMD EPYC, Intel Xeon).", "r²SCAN+rVV10 single point on a slab, with a search for lower electronic states, 2 runs (76 to 88 atoms): 201 to 571 s each on 16 vCPUs (AMD EPYC, Intel Xeon).", "optB88-vdW single point on a slab, with a search for lower electronic states, 2 runs (76 to 88 atoms): 106 to 114 s each on 16 vCPUs (AMD EPYC).", "RPBE single point on a slab, with a search for lower electronic states, 2 runs (76 to 88 atoms): 88 to 125 s each on 16 vCPUs (Intel Xeon).", "rev-vdW-DF2 force constants of an adsorbate by finite differences in the DFT code, 2 runs (88 atoms): 1,677 to 3,230 s each on 16 vCPUs (Intel Xeon)."]}